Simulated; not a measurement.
{"formula": "SrZnIn", "space_group": "C2/m", "property": "plasma frequency and Fermi velocity", "method": {"name": "r²SCAN", "program": "The DFT code and BoltzTraP2 26.3.1", "known_error": "In our tests on 28 metals, its plasma frequencies missed the measured ones by 13% in the median and were mostly too high, most of all in the magnets Fe and FeSn, at 1.7 and 2.6 times the measured."}, "notes": ["BoltzTraP2 interpolated the bands from 352 irreducible k-points. The sums over the Fermi surface are at 300 K, without spin–orbit coupling. The plasma frequency is Drude's, unscreened. All electrons are taken to have one mean free path λ, which isn't calculated. Correlations that make electrons heavier are left out."], "structure": {"cell": {"a": 11.418, "b": 4.796, "c": 7.907, "beta": 132.63}, "sites": [["Sr", "4i", 0.0469, 0, 0.3005], ["Zn", "4i", 0.3455, 0, 0.2932], ["In", "4i", 0.3283, 0, 0.8926]], "relaxed_in": "r²SCAN", "starting_structure": "a calculated one, made by putting other elements into a structure from the Materials Project or the Crystallography Open Database and relaxing it with the learned potential PET-OMat"}, "values": {"plasma_frequency_eV": 3.67, "rms_fermi_velocity_1e5_m_per_s": 5.16, "resistivity_times_mean_free_path_1e-16_ohm_m2": 21.0, "lowest_plasma_frequency_eV": 3.04, "highest_plasma_frequency_eV": 4.2, "resistivity_times_mean_free_path_along_best_axis_1e-16_ohm_m2": 16.9, "resistivity_times_mean_free_path_along_worst_axis_1e-16_ohm_m2": 29.5}, "ground_state": {"method": "r²SCAN", "program": "dft", "energy_above_hull_meV_per_atom": 12, "magnetic_order": "none"}, "notes_on_the_results": {"notes": ["The plasma frequency is 4.20 eV along b, 3.66 at 19° from a and 3.04 at 19° from the normal to the ab plane, with a root mean square of 3.67. On their own k-mesh, these sums have 0.51 states per eV and atom at the Fermi level.", "The resistivity times λ is 16.9 × 10⁻¹⁶ Ω m² along b, 20.1 along a and 29.5 normal to the ab plane, with a harmonic mean of 21.0.", "The remaining notes are on the crystal's structure and ground state.", "Another structure of this formula, one from OQMD in space group Pnma, lies 8 meV per atom below the crystal."]}, "run_times": {"this_property": ["r²SCAN single point with band energies (6 atoms, 288 k-points, bands at 137 k-points): 24 s on 4 vCPUs (AMD EPYC).", "r²SCAN single point with band energies, 2 runs (6 atoms, 288 k-points): 14 s (bands at 320 k-points) and 15 s (bands at 352 k-points) on 16 vCPUs (AMD EPYC).", "BoltzTraP2, band interpolation and Boltzmann transport, 2 runs (6 atoms, 3 bands): 8 s (137 irreducible k-points) and 9 s (352 irreducible k-points) on 4 vCPUs (AMD EPYC).", "Together these used 10 vCPU-minutes."]}}